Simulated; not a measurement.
{"property": "XPS core-level shifts at a defect", "host": "bixbyite In₂O₃", "formula": "In2O3", "space_group": "Ia-3", "defect": "Zr on a site of In", "symbol": "Zr_In(+1)", "charge": 1, "series": ["Core-level shifts of the host's atoms around a guest on a site of In in bixbyite In₂O₃"], "method": "Every value is calculated by DFT, and not measured, in the plane-wave PAW program VASP 6.6.1. The cell has 160 sites, on a lattice from r²SCAN in our DFT code, with one mean-value k-point, a cutoff of 410 eV and the PAW files In_d, O and Zr_sv. The start is the lowest state of this charge in an earlier search of many sites, shapes and spins, in r²SCAN and HSE06. Its relaxation is in the meta-GGA r²SCAN, as a closed shell. That state's bonds, charges and core levels are used to choose at most three atoms, within 5.5 Å of the defect. On that structure, r²SCAN, the screened hybrid HSE06 and the GGA PBEsol give each one's binding energy as the difference of two total energies (ΔSCF), without and with a whole core hole. Its electron leaves the cell, the valence electrons relax, and the atoms and the other core electrons are held. The hole has no spin, and there is no spin–orbit coupling. Such an energy holds a constant of the PAW file, so only its shift is given, from a reference in the same supercell. Our own code aligns each cell with the perfect one by its far atoms' core levels, and takes out the potential of a charged defect's images, as Kumagai and Oba's point charges (Phys. Rev. B 89, 195205) in the crystal's calculated static permittivity. Bader charges are from critic2, with the smooth valence density summed in the whole density's basins, so they can differ from all-electron ones. The warm-ups start from neutral atoms' density, which in a charged cell draws a harmless warning from VASP's mixer (BRMIX).", "definitions": "A positive shift is to a higher binding energy. It's that between two peaks of one sample, with one Fermi level, in the limit of few defects. A defect that moves the Fermi level also moves all the peaks together, which isn't counted. A charged defect's own potential is counted, with no screening by free carriers or by a nearby defect of the other sign. The initial-state part is from the Kohn–Sham core level in the ground state, and the screening part is the rest, which is negative where the electrons screen the hole better than at the reference. The final state is the one that an SCF with a closed shell reached, and there are no satellites, widths or intensities. Few atoms lie beside a dilute defect, so a shift doesn't show that its peak could be seen. A small v is a vacancy.", "lab_check": "This method missed its lab check, whose mark was a mean miss of 25%. On 36 shifts of a host's atom with one or two known bonds changed, r²SCAN's mean miss was 0.63 eV, or 56% of the measured shifts' mean size (59% in HSE06 and 52% in PBEsol). Of the 34 that were measured at 0.3 eV or more, it gave 33 the right sign and 1 almost no shift, but it gave the smaller shift of Si–H in silicon the wrong sign. All are lines of O, C, Si, Ge or As, so no metal's line was checked, and none was measured at a lone defect in a bulk crystal. They are of the same bond at a surface, at an interface or in a film, where its strain, screening and charge differ. Our shift was too large in 13 of the 14 where our defect was charged (mostly O–H), and too small in 15 of the 22 where it was neutral. On 6 shifts between two forms of a guest, mostly in heavily doped or implanted samples, r²SCAN's mean miss was 2.55 eV (89%), with every sign right. Most of that miss is from two shifts in SiO₂ between forms of opposite charge, which it made about 2.5 times too large.", "known_error": "In our tests in r²SCAN, a cell about twice as large moved 35 shifts at 16 charged defects by a mean 0.02 eV (1.5% of their mean size) and at most 0.08, and 12 shifts at 6 neutral ones by a mean 0.04 eV (6%) and at most 0.15, at a deep defect in silicon. A cutoff of 600 eV with harder PAW files for the light elements moved 20 shifts by a mean 0.01 eV (0.7%). Like atoms' core levels in the perfect cells differ by up to 0.04 eV, and mostly by under 0.01, so a shift of under 0.1 eV means little. Searching 61 defects again, with three times the random moves, found a lower state at 7 of their 183 stable charges (4%).", "notes": ["Zr's own line isn't given, as this defect is the reference for Zr's other forms in this crystal."], "lines": [{"line": "O 1s", "atom": "O5", "which": "the O whose bonds the defect changes most, or one of several such, which is on or near a site of its own, 2.1 Å from the nearest part of the defect", "neighbours_in_r²SCAN": "1 Zr at 2.10 Å and 3 In at 2.19 to 2.30 Å", "Bader_charge_in_r²SCAN_e": -1.31, "against": "the line of O in the perfect crystal", "shift_eV": {"r²SCAN": 0.58, "HSE06": 0.6, "PBEsol": 0.55}, "agreement_between_methods": "The three methods agree on the sign. They span 0.05 eV, or 9% of their mean size.", "parts_in_r²SCAN_eV": {"initial_state": 0.53, "screening": 0.05}, "alignment_and_images_included_in_r²SCAN_eV": 0.29, "reference_sites_in_r²SCAN": [{"neighbours": "4 In at 2.13 to 2.23 Å", "Bader_charge_e": -1.29}]}, {"line": "In 3d", "atom": "In9", "which": "of the In at and around the defect, the one with the largest initial-state shift, which is on or near a site of its own, 3.4 Å from the nearest part of the defect", "neighbours_in_r²SCAN": "6 O at 2.16 to 2.24 Å", "Bader_charge_in_r²SCAN_e": 1.94, "against": "the line of In on the same kind of site in the perfect crystal", "shift_eV": {"r²SCAN": 0.44, "HSE06": 0.45, "PBEsol": 0.42}, "shift_from_the_mean_line_of_all_its_sites_eV": {"r²SCAN": 0.4, "HSE06": 0.4, "PBEsol": 0.38}, "agreement_between_methods": "The three methods agree on the sign. They span 0.03 eV, or 7% of their mean size.", "parts_in_r²SCAN_eV": {"initial_state": 0.44, "screening": 0.0}, "alignment_and_images_included_in_r²SCAN_eV": 0.28, "reference_sites_in_r²SCAN": [{"is_this_atom's": true, "share": 0.25, "neighbours": "6 O at 2.18 Å", "Bader_charge_e": 1.94, "shift_from_the_mean_eV": -0.04}, {"share": 0.75, "neighbours": "6 O at 2.13 to 2.23 Å", "Bader_charge_e": 1.93, "shift_from_the_mean_eV": 0.01}]}], "structure_in_r²SCAN": {"shape": "One Zr lies on a 6-fold site of In, with 6 O at 2.07 to 2.19 Å. The site of In that holds Zr is of kind 2 of 2, which has 6 O at 2.13 to 2.23 Å in the perfect crystal.", "largest_force_eV_per_Å": 0.03, "triplet_above_the_closed_shell_at_this_structure_and_k_point_eV": 2.36, "nearest_and_most_shifted_atoms": {"columns": "atom, x, y and z (Å from the defect's middle), Bader charge (e), and initial-state shift (eV; In 3d and O 1s) from its own site in the perfect crystal, or for one of the defect's own atoms from its reference", "rows": ["Zr1 0.000 0.000 0.000 +2.64 –", "O2 -1.073 -1.513 0.916 -1.32 +0.44", "O3 1.074 -1.512 -0.916 -1.32 +0.44", "O4 -1.503 0.710 -1.277 -1.31 +0.52", "O5 1.504 0.710 1.278 -1.31 +0.53", "O6 1.174 1.195 -1.415 -1.32 +0.39", "O7 -1.174 1.195 1.416 -1.32 +0.39", "In8 -2.553 2.210 0.012 +1.94 +0.44", "In9 2.553 2.210 -0.012 +1.94 +0.44", "In10 -0.334 2.214 -2.558 +1.93 +0.40", "In11 0.334 2.214 2.558 +1.93 +0.40", "In12 -2.565 -0.348 2.211 +1.93 +0.39", "In13 2.566 -0.348 -2.211 +1.93 +0.39", "O14 -1.112 3.507 -0.968 -1.28 +0.37", "O15 1.113 3.507 0.968 -1.28 +0.37", "In16 -2.548 -2.896 -0.004 +1.94 +0.32"]}, "primitive_cell_Å": ["5.0785 5.0785 5.0785", "5.0785 -5.0785 -5.0785", "-5.0785 5.0785 -5.0785"], "supercell_matrix": [[-1, 1, 0], [-1, -1, -2], [-1, -2, -1]], "nearest_image_Å": 14.4}, "run_times": ["r²SCAN relaxation in VASP, with core levels and a triplet's single point (160 atoms): 989 s on 16 vCPUs (AMD EPYC).", "r²SCAN relaxation of the perfect cell in VASP, with core levels and Bader charges (160 atoms): 545 s on 16 vCPUs (AMD EPYC).", "r²SCAN single point in VASP, and its Bader charges in critic2, 2 runs (160 atoms): 515 to 965 s each on 16 vCPUs (AMD EPYC).", "r²SCAN single points without a core hole and with each, in VASP, from a semilocal warm-up, 3 runs (160 atoms): 1,473 to 2,523 s each on 16 vCPUs (AMD EPYC).", "HSE06 single point without a core hole, in VASP, from a semilocal warm-up, 2 runs (160 atoms): 1,614 to 2,532 s each on 16 vCPUs (AMD EPYC, Intel Xeon).", "HSE06 single point with a core hole, in VASP, from a semilocal warm-up, 5 runs (160 atoms): 1,408 to 3,477 s each on 16 vCPUs (AMD EPYC, Intel Xeon).", "PBEsol single points without a core hole and with each, in VASP, from a semilocal warm-up, 3 runs (160 atoms): 446 to 1,126 s each on 16 vCPUs (AMD EPYC).", "PBEsol single point without a core hole, in VASP, from a semilocal warm-up (160 atoms): 215 s on 16 vCPUs (AMD EPYC)."]}